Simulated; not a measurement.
{"formula": "K2CuAuI6", "space_group": "I4/mmm", "property": "Mössbauer parameters", "of": {"nucleus": "197Au"}, "method": {"name": "r²SCAN+rVV10", "program": "dft", "known_error": "Those of linear gold(I) were 11 to 38% too small, and those of square-planar gold(III) up to 1.9 mm/s off, most of all where the measured one is near zero."}, "notes": ["Spin–orbit coupling is left out, which can move the gradients at and beside Au and I. In our tests it moved some heavy elements' by next to nothing, and Bi's in Bi₂Se₃ by over half.", "The remaining notes are on the crystal's structure and ground state.", "r²SCAN binds monovalent Cu in halides too weakly against divalent Cu and the metal, by 0.3 to 0.5 eV for each Cu atom in our tests against measurement. So it makes the real CuCl, CuBr and CuI unstable, and halides with less Cu too stable.", "r²SCAN+rVV10 puts Cu's and Ag's filled d levels too high, so such a compound's gap is typically 1 to 2 eV too narrow, and can close."], "values": {"sites": {"Au": {"isomer_shift_mm_per_s": null, "quadrupole_splitting_mm_per_s": 0.84, "Vzz_1e21_V_per_m2": 7.91, "asymmetry": 0, "Vzz_axis": "along c"}}}, "structure": {"cell": {"a": 8.019, "c": 11.671}, "sites": [["K", "4d", 0, 0.5, 0.25], ["Cu", "2a", 0, 0, 0], ["Au", "2b", 0, 0, 0.5], ["I", "4e", 0, 0, 0.2132], ["I", "8h", 0.2635, 0.2635, 0]], "relaxed_in": "r²SCAN+rVV10", "starting_structure": "a calculated one from the Alexandria database"}, "ground_state": {"method": "r²SCAN+rVV10", "program": "dft", "energy_above_hull_meV_per_atom": 52, "magnetic_order": "none"}, "notes_on_the_results": {"notes": ["The parameters are for atoms at rest. Velocities are for the γ ray of 77.3 keV. The splitting has the sign of eQVzz, for the ground level's tabulated quadrupole moment Q of +547 mb (Stone, IAEA, INDC(NDS)-0833, 2021).", "At Au the isomer shift comes out as +0.35 mm/s.", "By Löwdin's projections in the DFT code, Au's d orbitals hold 9.57 electrons, and dxy + dx²−y² − (dxz + dyz)/2 − dz² is −0.31, with z along the axis of Vzz. These counts move charge from anions to cations, so they compare only between sites with like neighbours, and to about 0.03 electron. A positive imbalance makes Vzz more positive, but uneven p orbitals, which aren't counted, often outweigh it.", "The isomer shift is against a source in Pt, from the density at the nucleus by a straight line that is fitted to the measured shifts of 12 sites. It misses those by nearly a fifth of their range, so the shift isn't given as a value."]}, "run_times": {"this_property": ["r²SCAN+rVV10 single point with electric field gradients (10 atoms, 5×5×5 k-mesh): 28 s on 4 vCPUs (Intel Xeon).", "r²SCAN+rVV10 single point (10 atoms, 5×5×5 k-mesh): 42 s on 4 vCPUs (Intel Xeon).", "Together these used 4.7 vCPU-minutes."]}}